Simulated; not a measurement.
{"formula": "Ca3AsCl3", "space_group": "Pm-3m", "property": "point defect", "of": {"defect": "Cl vacancy"}, "method": {"name": "DD-RSH-CAM supercell at one k-point, with the atoms held where r²SCAN+rVV10 left them after a search in PBEsol, and corrected for its size", "program": "VASP 6.6.1, with our DFT code for the band gap and the permittivities, and pydefect 0.10.1 for the correction", "known_error": "Seven anion vacancies' levels were 0.2 eV from measured ones on average."}, "notes": ["The remaining notes are on the crystal's structure and ground state.", "The gap in r²SCAN+rVV10 is typically 20 to 30% too narrow, by our tests."], "structure": {"cell": {"a": 5.716}, "sites": [["Ca", "3c", 0, 0.5, 0.5], ["As", "1b", 0.5, 0.5, 0.5], ["Cl", "3d", 0.5, 0, 0]], "relaxed_in": "r²SCAN+rVV10", "starting_structure": "a calculated one from the Materials Project"}, "values": {"host_band_gap_eV": 3.67, "stable_charges": [1, 0, -1], "transition_levels": [{"charges": "+1/0", "above_valence_band_eV": 2.25, "below_conduction_band_eV": 1.41}, {"charges": "0/-1", "above_valence_band_eV": 3.36, "below_conduction_band_eV": 0.31}]}, "ground_state": {"method": "r²SCAN+rVV10", "program": "our DFT code", "energy_above_hull_meV_per_atom": 0, "magnetic_order": "none"}, "notes_on_the_results": {"notes": ["Charges from +1 to −1 were calculated, in a supercell of 56 atoms whose images lie 11.4 Å apart. There, at one k-point, VASP relaxed seven defect structures with PBEsol, and then, with r²SCAN+rVV10, the best at each charge that the defect held. A relaxation stops, often at its first step in the second functional, once it is predicted to gain under 4 meV more in the first or 8 meV in the second, and that gain is counted. One that runs out of steps may have up to 50 meV left. The size correction (after Kumagai and Oba) uses a static permittivity of 9.4.", "VASP then ran DD-RSH-CAM on three of the defect's structures and on the perfect cell, with the atoms held. Those are the states that were stable in r²SCAN or might become so, and the hybrid hasn't tested any other charge. The valence-band top is the perfect cell's highest level, moved by r²SCAN's step from its k-point to the true top, and the gap of 3.7 eV is DD-RSH-CAM's by our DFT code. DD-RSH-CAM's share of exact exchange falls from 100% at short range to 24% at long range, which is the inverse of the crystal's electronic permittivity, and is half way between at 0.4 Å.", "As the Fermi level rises through the gap, the defect's charge goes from +1 to 0, then −1. (+1/0) lies 2.25 eV above the valence-band top and 1.41 eV below the conduction-band bottom. (0/−1) lies 3.36 eV above the valence-band top and 0.31 eV below the conduction-band bottom.", "Counting from the valence-band top, the study from r²SCAN+rVV10's energies, in HSE06's gap of 2.7 eV, has (+1/0) at 1.57 eV. That puts (+1/0) 1.16 eV below HSE06's conduction-band bottom.", "At a charge of +1, its 4 nearest Ca (at first 2.86 Å away) move about 0.15 Å outwards. At a charge of 0, with one unpaired electron and 62% of the atoms' spin on four Ca, its 4 nearest Ca (at first 2.86 Å away) move by under 0.05 Å on average. At a charge of −1, its 4 nearest Ca (at first 2.86 Å away) move about 0.15 Å inwards."]}, "run_times": {"this_property": ["Our DFT code, r²SCAN DFPT permittivity and Born charges with their ground state (7 atoms, 5×5×5 k-mesh, 6×6×6 k-mesh for the field's response in a reduced basis): 2.2 min on 4 vCPUs (Intel Xeon).", "Our DFT code, RPA@r²SCAN dielectric matrix at one q-point with its ground state (7 atoms, 4 k-points, 779 empty bands, 150 eV screening cutoff): 16 s on 16 vCPUs (AMD EPYC).", "Our DFT code, DD-RSH-CAM single point (7 atoms, 54 k-points): 12 s on 16 vCPUs (AMD EPYC).", "Our DFT code, r²SCAN single point, 2 runs (7 atoms): 3 s (54 k-points) and 5 s (256 k-points) on 4 vCPUs (Intel Xeon).", "Our DFT code, r²SCAN single point with band energies, 3 runs (7 atoms): from 3 s (54 k-points, bands at 3 k-points) to 6 s (54 k-points, bands at 36 k-points) on 4 vCPUs (Intel Xeon), summing to 13 s.", "Our DFT code, HSE06 single point (7 atoms, 54 k-points): 40 s on 16 vCPUs (Intel Xeon).", "Our DFT code, r²SCAN DFPT Γ-point phonons, permittivity and Born charges with their ground state (7 atoms, 5×5×5 k-mesh, 6×6×6 k-mesh for the field's response in a reduced basis): 52 s on 16 vCPUs (Intel Xeon).", "pydefect, finite-size charge corrections, 8 runs: 2 to 3 s each on 4 vCPUs (AMD EPYC), summing to 19 s.", "Its runs, timed or not, include those on the perfect crystal, and the semilocal search for the defect's structures."]}}